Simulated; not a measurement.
{"formula": "Hf6FeSn2", "space_group": "P-62m", "property": "plasma frequency and Fermi velocity", "method": {"name": "r²SCAN", "program": "The DFT code and BoltzTraP2 26.3.1", "known_error": "In our tests on 28 metals, its plasma frequencies missed the measured ones by 13% in the median and were mostly too high, most of all in the magnets Fe and FeSn, at 1.7 and 2.6 times the measured."}, "notes": ["BoltzTraP2 interpolated the bands from 120 irreducible k-points. The sums over the Fermi surface are at 300 K, without spin–orbit coupling. The plasma frequency is Drude's, unscreened. All electrons are taken to have one mean free path λ, which isn't calculated. Correlations that make electrons heavier are left out.", "These are the figures of the magnetic order that is given, and can change much with that order.", "The remaining notes are on the crystal's structure and ground state.", "r²SCAN can give a metal moments that are too large, or that the real one lacks, and can choose the wrong order."], "caution": "The crystal's structure or ground state is in some doubt; see the notes after the results.", "values": {"plasma_frequency_eV": 3.76, "rms_fermi_velocity_1e5_m_per_s": 3.91, "resistivity_times_mean_free_path_1e-16_ohm_m2": 14.7, "lowest_plasma_frequency_eV": 1.99, "highest_plasma_frequency_eV": 5.87, "resistivity_times_mean_free_path_along_best_axis_1e-16_ohm_m2": 6.48, "resistivity_times_mean_free_path_along_worst_axis_1e-16_ohm_m2": 39.8, "spin_polarisation_of_current_percent": 16}, "structure": {"cell": {"a": 7.934, "c": 3.411}, "sites": [["Hf", "3f", 0.3869, 0, 0], ["Hf", "3g", 0.757, 0, 0.5], ["Fe", "1a", 0, 0, 0], ["Sn", "2d", "1/3", "2/3", 0.5]], "relaxed_in": "r²SCAN", "starting_structure": "a calculated one from the Open Quantum Materials Database"}, "ground_state": {"method": "r²SCAN", "program": "dft", "energy_above_hull_meV_per_atom": 0, "magnetic_order": "ferromagnetic", "kind_of_order_is_decided_in_this_method": false}, "notes_on_the_results": {"notes": ["The plasma frequency is 1.99 eV in the ab plane and 5.87 along c, with a root mean square of 3.76.", "The resistivity times λ is 39.8 × 10⁻¹⁶ Ω m² in the ab plane and 6.48 along c, with a harmonic mean of 14.7.", "The mean plasma frequency is 2.87 eV for the majority spin and 2.43 eV for the minority spin, which add in squares. In these sums the two spins have 0.32 and 0.42 states per eV and atom, with root-mean-square velocities of 4.53 and 3.36 × 10⁵ m/s. With one relaxation time, the current's spin polarisation is 16%, in favour of the majority spin.", "The remaining notes are on the crystal's structure and ground state.", "The magnetic order is undecided, since the lowest states are too close to rank with confidence."]}, "run_times": {"this_property": ["r²SCAN single point with band energies, 3 runs (9 atoms, 720 k-points, spin-polarised): from 43 s (bands at 56 k-points) to 83 s (bands at 320 k-points) on 16 vCPUs (AMD EPYC), summing to 2.8 min.", "BoltzTraP2, band interpolation and Boltzmann transport, 2 runs (9 atoms, 20 bands): 5 s (56 irreducible k-points) and 5 s (120 irreducible k-points) on 4 vCPUs (AMD EPYC).", "Together these used 46 vCPU-minutes."]}}